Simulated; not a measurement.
{"material": "amorphous SiO₂/largely crystalline HfO₂ with an oxide layer of 75% Ce and 25% V", "family": "dipole layers between amorphous silica and largely crystalline hafnia", "design": {"dopant": "V", "codopant": "Ce", "share": 75}, "added_cations_1e14_per_cm2": {"Ce": 5.44, "V": 1.81}, "method": "Learned potentials made this structure. NEP89 quenched the two films, and PET-MAD relaxed them, and then, with every mass set to 25 u, melted the middle of the stack at 5000 K, held it at 3200 K for 4.5 ps, cooled it to 1400 K in 9 ps and then to 100 K, and relaxed it. r²SCAN at 500 eV (PAW, Γ point, dipole correction) then relaxed it for up to 12 steps, towards 0.12 eV/Å. Atoms tagged 0 stayed where the potentials put them, and those tagged 2 moved as one body. The undoped stacks' and crystalline oxides' values were calculated beforehand in the DFT code, with the same PAW files. A threshold shift is the vacuum step of a blank, which is the same stack with a layer of HfO₂, less this stack's.", "check_against_measurements": "This method missed its check: for six elements, differences between mean shifts were 0.32 V off, where 0.25 was allowed and predicting no change gives 0.44. That supports a large change's direction, and not its size. The other quantities are unchecked. No measured shift was compared for Ce. No measured shift was compared for V.", "limits": "There is no silicon channel, gate metal or fixed charge, and the layer was put at the interface by hand. The potentials have no explicit long-range electrostatics. PET-MAD's energies favour large dipoles more than r²SCAN's do, so it probably exaggerates differences between layers. The slab's free faces can set its gap. The melt's height is fixed by an assumed volume for each oxide, which the added thickness mostly repeats.", "note": "This is one small glass. Its step scatters from glass to glass by 0.6 to 1.2 V, depending on the layer, so only the mean of many is a prediction. A state's shares are as the DFT code divides it among the atoms, and another division would give other shares.", "zero_of_the_shifts": "The blank only adds HfO₂ to HfO₂, which should shift nothing, yet its vacuum step lies 0.26 ± 0.05 V from that of the stack with no layer, for an unknown cause. So the zero of these shifts is unsure by about that much, and those from the blank were mostly more negative than the measured ones.", "threshold_shift_of_all_cells_V": {"mean": -0.461, "standard_error": 0.061, "cells": 122, "mean_from_the_stack_with_no_layer": -0.198}, "r2SCAN": {"vacuum_step_hafnia_less_silica_eV": -1.353, "slab_gap_eV": 1.283, "highest_filled_state_shares": {"O": 0.94, "Si": 0.0, "Hf": 0.04, "Ce": 0.02, "V": 0.0}, "lowest_empty_state_shares": {"O": 0.04, "Si": 0.0, "Hf": 0.0, "Ce": 0.95, "V": 0.0}, "threshold_shift_V": 0.336, "largest_force_left_eV_per_angstrom": 1.122, "dopants": {"Ce": {"effective_coordination_number": 5.44, "oxygen_bond_angstrom": 2.25, "share_of_its_oxygens_on_Si": 0.43, "share_of_its_oxygens_on_Hf": 0.51}, "V": {"effective_coordination_number": 3.69, "oxygen_bond_angstrom": 1.71, "share_of_its_oxygens_on_Si": 0.12, "share_of_its_oxygens_on_Hf": 0.25}}, "Si_O_Si_bridges": 40, "oxygens_on_one_Si": 16, "O_O_bonds": 0}, "structure_from_the_learned_potentials": {"cell_angstrom": [10.5, 10.5, 30.0], "elements": "O Si O O O Si Si Si Si O O Si O O O O Si O O O O O O Si O Si O O O O O Si O O O O Si O O Si O O Si O Si Si O O O Si Si Si Si O Si Si O Si O O O Si Si O O O O O O O O O O Hf O O O Hf Hf Hf O O O Hf O O O O Hf Hf Hf Hf O Hf Hf O O O O O Hf Hf O O O Hf Hf Hf O O O O O O O Hf O O O O O O O Hf O O Hf Hf Hf O O Hf O O O O Hf O O O O O O Hf O O O O Ce O O Ce O O Ce O O Ce O O V O O V Ce O O Ce O", "tags": "1001110111111100000110001101011101111010101110000101000111010000011100012222111221212111111121221122212122212222111211122112121221112211221122121111111111111111111111111", "positions_angstrom": [[5.271, 2.907, 12.407], [4.524, 10.298, 6.114], [1.972, 4.996, 6.66], [3.624, 7.938, 11.088], [7.263, 1.572, 13.357], [3.274, 10.312, 13.747], [3.104, 3.962, 7.231], [8.896, 4.974, 13.577], [6.852, 9.749, 10.597], [1.07, 8.587, 10.468], [5.788, 5.904, 16.483], [2.477, 9.083, 11.11], [3.373, 1.291, 13.108], [7.282, 3.021, 10.821], [4.598, 0.019, 7.752], [3.506, 0.895, 5.451], [0.924, 6.164, 7.126], [7.426, 4.479, 6.508], [9.435, 8.549, 8.824], [8.044, 4.035, 14.546], [8.267, 10.425, 10.041], [1.912, 10.171, 7.056], [0.801, 6.593, 8.695], [9.848, 1.529, 6.459], [4.621, 8.682, 17.012], [8.056, 6.878, 11.452], [3.828, 8.836, 5.89], [2.979, 3.102, 11.156], [4.62, 3.964, 6.563], [4.248, 3.552, 16.165], [4.12, 5.408, 11.078], [0.004, 7.638, 9.683], [3.237, 8.404, 8.409], [9.132, 1.623, 15.646], [8.374, 6.398, 16.715], [2.915, 3.746, 13.692], [3.694, 2.75, 12.594], [7.57, 10.186, 7.708], [8.178, 6.351, 13.018], [2.565, 8.672, 6.934], [2.341, 9.542, 12.643], [9.697, 3.078, 6.865], [8.311, 3.018, 15.808], [7.358, 8.362, 11.369], [7.017, 5.972, 17.471], [2.15, 1.126, 6.334], [9.974, 0.565, 7.772], [9.91, 5.659, 6.742], [6.497, 2.114, 7.095], [3.033, 4.516, 10.27], [7.138, 0.727, 6.524], [6.582, 2.034, 11.953], [8.919, 4.444, 7.213], [8.658, 4.427, 8.832], [4.135, 9.626, 9.037], [7.326, 4.326, 9.807], [5.617, 9.249, 9.654], [3.809, 6.669, 12.075], [6.092, 4.233, 8.71], [4.932, 6.817, 13.205], [2.488, 2.455, 7.23], [8.942, 10.105, 8.59], [6.124, 3.7, 7.166], [1.508, 7.546, 6.452], [8.492, 1.073, 5.679], [7.242, 5.731, 10.628], [3.052, 5.938, 15.542], [9.603, 6.919, 10.852], [3.309, 4.565, 8.696], [6.03, 0.002, 5.578], [0.724, 1.404, 5.602], [1.518, 5.017, 10.507], [3.474, 2.989, 22.731], [5.224, 4.105, 23.012], [10.477, 5.516, 22.53], [5.217, 5.476, 24.481], [3.39, 7.127, 18.93], [6.99, 0.6, 20.422], [6.862, 5.718, 20.465], [6.977, 1.522, 24.122], [6.975, 0.266, 22.54], [2.497, 10.316, 15.147], [1.723, 0.226, 24.494], [3.346, 10.453, 17.024], [6.971, 8.24, 22.723], [5.143, 9.631, 20.902], [5.248, 6.922, 20.597], [0.026, 7.098, 18.671], [1.722, 8.366, 19.225], [3.556, 0.622, 20.462], [0.051, 5.731, 20.425], [1.776, 2.872, 18.569], [3.462, 5.516, 22.53], [8.837, 3.148, 19.094], [8.728, 4.104, 23.015], [8.721, 5.479, 24.482], [10.386, 9.679, 19.023], [5.265, 1.662, 20.379], [8.729, 0.227, 24.492], [5.224, 0.227, 24.495], [5.222, 9.357, 23.022], [3.429, 5.566, 20.355], [3.471, 0.265, 22.538], [1.699, 9.655, 20.881], [10.476, 2.989, 22.733], [3.468, 6.767, 24.116], [1.725, 4.107, 23.019], [10.496, 0.59, 20.446], [10.476, 0.267, 22.534], [10.47, 8.241, 22.726], [5.228, 2.669, 24.541], [1.717, 7.92, 24.545], [8.78, 1.684, 20.666], [5.268, 4.435, 20.854], [6.905, 9.595, 19.079], [3.476, 1.52, 24.122], [10.287, 5.3, 14.415], [10.311, 1.812, 18.646], [8.679, 6.868, 20.487], [1.727, 2.669, 24.549], [5.222, 7.917, 24.544], [8.693, 4.344, 20.777], [6.963, 8.392, 15.228], [6.969, 6.77, 24.111], [1.766, 1.698, 20.31], [6.967, 5.515, 22.526], [5.111, 8.373, 19.179], [8.722, 9.357, 23.018], [10.476, 1.518, 24.122], [1.708, 1.408, 17.027], [1.712, 4.405, 20.926], [8.673, 8.466, 19.226], [6.978, 2.99, 22.728], [8.718, 7.919, 24.543], [1.591, 3.971, 16.545], [3.351, 4.171, 18.843], [1.72, 9.357, 23.019], [3.47, 8.24, 22.732], [5.141, 0.785, 16.521], [1.659, 6.894, 20.677], [1.721, 5.477, 24.492], [8.726, 2.67, 24.549], [8.725, 9.632, 20.902], [10.47, 6.771, 24.116], [9.532, 4.223, 12.285], [6.851, 7.144, 18.631], [7.085, 4.689, 18.559], [4.769, 9.733, 14.076], [5.35, 2.775, 18.076], [6.81, 2.54, 16.17], [3.152, 10.258, 10.169], [6.688, 0.458, 15.085], [9.042, 3.827, 17.011], [0.163, 4.407, 18.853], [1.051, 4.874, 12.52], [10.284, 7.587, 15.664], [1.657, 9.188, 17.293], [4.898, 7.511, 15.24], [2.348, 6.484, 12.788], [7.233, 1.93, 18.749], [8.698, 8.359, 15.653], [3.564, 1.596, 18.47], [3.468, 9.695, 19.025], [2.952, 4.283, 15.501], [0.083, 0.152, 16.695], [9.11, 9.699, 14.769], [8.724, 9.154, 17.193], [10.495, 5.734, 16.743], [6.204, 0.555, 11.336]]}, "structure_after_r2SCAN": {"cell_angstrom": [10.5, 10.5, 30.0], "elements": "O Si O O O Si Si Si Si O O Si O O O O Si O O O O O O Si O Si O O O O O Si O O O O Si O O Si O O Si O Si Si O O O Si Si Si Si O Si Si O Si O O O Si Si O O O O O O O O O O Hf O O O Hf Hf Hf O O O Hf O O O O Hf Hf Hf Hf O Hf Hf O O O O O Hf Hf O O O Hf Hf Hf O O O O O O O Hf O O O O O O O Hf O O Hf Hf Hf O O Hf O O O O Hf O O O O O O Hf O O O O Ce O O Ce O O Ce O O Ce O O V O O V Ce O O Ce O", "tags": "1001110111111100000110001101011101111010101110000101000111010000011100012222111221212111111121221122212122212222111211122112121221112211221122121111111111111111111111111", "positions_angstrom": [[5.39, 3.035, 12.353], [4.524, 10.298, 6.114], [1.972, 4.996, 6.66], [3.551, 8.154, 11.28], [7.412, 1.774, 13.302], [3.007, 10.535, 13.61], [3.104, 3.962, 7.231], [8.859, 5.153, 13.588], [6.858, 9.804, 10.602], [1.036, 8.619, 10.405], [5.872, 6.464, 16.529], [2.361, 9.235, 11.089], [3.419, 1.427, 12.866], [7.357, 3.037, 10.745], [4.598, 0.019, 7.752], [3.506, 0.895, 5.451], [0.924, 6.164, 7.126], [7.426, 4.479, 6.508], [9.435, 8.549, 8.824], [7.908, 4.351, 14.588], [8.27, 10.469, 10.029], [1.912, 10.171, 7.056], [0.801, 6.593, 8.695], [9.848, 1.529, 6.459], [4.963, 9.539, 16.805], [8.045, 6.932, 11.404], [3.828, 8.836, 5.89], [3.046, 3.308, 11.186], [4.62, 3.964, 6.563], [4.423, 4.151, 16.198], [4.1, 5.659, 10.947], [-0.006, 7.637, 9.665], [3.237, 8.404, 8.409], [9.044, 2.007, 15.663], [8.503, 6.956, 16.481], [3.131, 3.938, 13.717], [3.815, 2.925, 12.582], [7.57, 10.186, 7.708], [8.166, 6.505, 12.986], [2.565, 8.672, 6.934], [1.982, 9.83, 12.549], [9.697, 3.078, 6.865], [8.219, 3.405, 15.9], [7.36, 8.413, 11.34], [7.198, 6.658, 17.358], [2.15, 1.126, 6.334], [9.974, 0.565, 7.772], [9.91, 5.659, 6.742], [6.497, 2.114, 7.095], [3.023, 4.671, 10.255], [7.138, 0.727, 6.524], [6.666, 2.115, 11.908], [8.919, 4.444, 7.213], [8.658, 4.427, 8.832], [4.135, 9.626, 9.037], [7.33, 4.365, 9.783], [5.599, 9.3, 9.7], [3.776, 6.773, 12.1], [6.092, 4.233, 8.71], [4.964, 6.847, 13.181], [2.488, 2.455, 7.23], [8.942, 10.105, 8.59], [6.124, 3.7, 7.166], [1.508, 7.546, 6.452], [8.492, 1.073, 5.679], [7.228, 5.762, 10.613], [3.279, 6.449, 15.452], [9.579, 6.928, 10.811], [3.309, 4.565, 8.696], [6.03, 0.002, 5.578], [0.724, 1.404, 5.602], [1.479, 5.082, 10.519], [3.658, 3.742, 22.554], [5.408, 4.859, 22.836], [10.661, 6.269, 22.354], [5.401, 6.23, 24.305], [3.595, 7.848, 18.717], [7.194, 1.321, 20.272], [7.092, 6.542, 20.323], [7.16, 2.276, 23.945], [7.158, 1.019, 22.363], [2.241, 10.91, 14.999], [1.907, 0.979, 24.317], [3.506, 11.081, 16.725], [7.155, 8.993, 22.546], [5.345, 10.364, 20.68], [5.448, 7.683, 20.392], [0.192, 7.751, 18.494], [1.893, 9.066, 19.028], [3.726, 1.297, 20.276], [0.235, 6.437, 20.24], [1.939, 3.481, 18.35], [3.646, 6.27, 22.354], [9.046, 3.825, 19.026], [8.911, 4.857, 22.839], [8.904, 6.232, 24.306], [10.589, 10.375, 18.806], [5.4, 2.406, 20.347], [8.913, 0.98, 24.315], [5.408, 0.98, 24.319], [5.405, 10.11, 22.846], [3.572, 6.361, 20.192], [3.655, 1.018, 22.362], [1.89, 10.378, 20.692], [10.66, 3.742, 22.556], [3.651, 7.521, 23.939], [1.908, 4.86, 22.842], [10.695, 1.283, 20.265], [10.66, 1.02, 22.358], [10.654, 8.994, 22.549], [5.412, 3.422, 24.365], [1.9, 8.673, 24.369], [9.006, 2.394, 20.569], [5.471, 5.159, 20.559], [7.134, 10.378, 18.84], [3.659, 2.273, 23.945], [10.268, 5.464, 14.395], [10.506, 2.502, 18.514], [8.866, 7.636, 20.328], [1.911, 3.422, 24.372], [5.406, 8.67, 24.367], [8.928, 5.108, 20.647], [7.198, 8.929, 14.909], [7.153, 7.523, 23.935], [1.986, 2.396, 20.118], [7.151, 6.268, 22.35], [5.305, 9.132, 18.948], [8.906, 10.11, 22.842], [10.66, 2.271, 23.946], [1.882, 1.974, 16.933], [1.872, 5.163, 20.76], [8.88, 9.181, 19.017], [7.162, 3.744, 22.552], [8.901, 8.672, 24.366], [1.755, 4.511, 16.381], [3.454, 4.895, 18.744], [1.904, 10.11, 22.842], [3.653, 8.993, 22.555], [4.869, 1.373, 15.492], [1.856, 7.63, 20.498], [1.905, 6.23, 24.316], [8.909, 3.423, 24.372], [8.912, 10.369, 20.703], [10.654, 7.524, 23.939], [9.463, 4.304, 12.343], [7.081, 7.914, 18.425], [7.344, 5.456, 18.499], [4.357, 9.639, 13.917], [5.443, 3.767, 18.426], [6.758, 2.88, 16.356], [3.102, 10.324, 10.095], [6.759, 0.877, 15.115], [9.082, 4.311, 16.934], [0.34, 5.079, 18.663], [1.038, 4.795, 12.521], [10.448, 7.923, 15.281], [1.866, 9.726, 17.084], [5.091, 7.923, 15.05], [2.328, 6.422, 12.804], [7.346, 2.765, 18.805], [8.949, 8.853, 15.354], [3.877, 2.312, 18.244], [3.62, 10.401, 18.797], [3.191, 4.785, 15.409], [0.275, 0.678, 16.429], [9.492, 10.179, 14.533], [9.005, 9.642, 16.932], [10.609, 6.212, 16.564], [6.253, 0.605, 11.394]]}, "run_times": ["melt and quench of 2 cells with the learned potential PET-MAD, 64 runs (169 atoms): 2,076 to 7,426 s each on 4 vCPUs (AMD EPYC, Intel Xeon).", "r²SCAN relaxation, 126 runs (169 atoms): 527 to 4,284 s each on 16 vCPUs (AMD EPYC, Intel Xeon).", "HSE06 single point, 4 runs (169 atoms): 1,064 to 1,341 s each on 16 vCPUs (AMD EPYC, Intel Xeon).", "r²SCAN relaxation, with no result as it passed its time limit: 21,604 s on 16 vCPUs (Intel Xeon)."]}